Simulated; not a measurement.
{"formula": "Ag6Te2Se", "space_group": "C2/c", "property": "one free layer's structure and bands, and the energy to peel it off the crystal", "method": {"name": "r²SCAN+rVV10, with HSE06 for the gap that is marked so", "program": "dft", "known_error": "In our tests its exfoliation energies lay within the wide scatter of measurements for three crystals and 35% under the one measurement for a fourth, the gaps of 11 monolayers were on average a fifth narrower than tunnelling spectra give on a substrate (which itself narrows them), and the ionisation energies of three dichalcogenides were within 0.15 eV of the usual values on a substrate, so that with the narrow gaps their affinities came out 0.4 to 0.6 eV too large, while wide-gap BN's ionisation energy was 1.5 eV too small. Those tests were all without HSE06."}, "notes": ["Here k is in the reciprocal vectors of the layer's cell.", "The layer's other figures leave out spin–orbit coupling.", "The layer was relaxed with about 14 Å of vacuum between its images, keeping its symmetry, and wasn't tested for distortions or unstable vibrations. Its cell is converged to about 0.3% by its stress, with any steps made between relaxations in fixed cells.", "The space group and the ground state are the bulk crystal's, as are the sizes of the errors in the later notes, though their warnings about the method hold for the layer too.", "The remaining notes are on the crystal's structure and ground state.", "The ground state's band edges weren't searched for again with spin–orbit coupling, so its gap with that may be too wide. The ground state's two gaps alone don't show whether spin–orbit coupling has inverted the bands.", "r²SCAN+rVV10 puts Cu's and Ag's filled d levels too high, so such a compound's gap is typically 0.6 to 1.1 eV too narrow, and can close."], "caution": "Some of these results are doubtful; see the notes after them.", "values": {"exfoliation_energy_meV_per_Å2": 25.5, "exfoliation_energy_meV_per_atom": 83, "exfoliation_energy_from_a_better_stacking_meV_per_Å2": 26.9, "layer_band_gap_eV": 0.17, "layer_gap_is_direct": null, "layer_least_direct_gap_eV": 0.27, "layer_least_direct_gap_at": "Γ", "layer_band_gap_hse06_eV": 0.49, "layer_band_gap_with_spin_orbit_eV": 0.13, "layer_ionisation_energy_eV": 4.92, "layer_electron_affinity_eV": 4.75, "layer_magnetic_order": "none", "layer_thickness_between_outermost_nuclei_Å": 4.6, "layer_strain_when_freed_percent": {"least": -1.6, "greatest": -0.9}, "layer_spacing_in_the_crystal_Å": 6.91, "shortest_contact_between_layers_Å": 3.31}, "structure": {"free_layer": {"layer_group_in_its_standard_setting": "p112/a", "cell": {"a": 4.887, "b": 11.793, "gamma": 97.84}, "columns": ["element", "x", "y", "height_Å"], "atoms": [["Ag", 0.2171, 0.3661, -1.495], ["Ag", 0.2829, 0.1339, -1.495], ["Ag", 0.5272, 0.8198, -1.325], ["Ag", 0.9728, 0.6802, -1.325], ["Ag", 0.7321, 0.4451, -0.493], ["Ag", 0.7679, 0.0549, -0.493], ["Ag", 0.2321, 0.9451, 0.493], ["Ag", 0.2679, 0.5549, 0.493], ["Ag", 0.0272, 0.3198, 1.325], ["Ag", 0.4728, 0.1802, 1.325], ["Ag", 0.7171, 0.8661, 1.495], ["Ag", 0.7829, 0.6339, 1.495], ["Te", 0.056, 0.9158, -2.3], ["Te", 0.444, 0.5842, -2.3], ["Te", 0.556, 0.4158, 2.3], ["Te", 0.944, 0.0842, 2.3], ["Se", 0.75, 0.25, -2.02], ["Se", 0.25, 0.75, 2.02]], "relaxed_in": "r²SCAN+rVV10"}, "bulk_crystal": {"cell": {"a": 11.947, "b": 13.811, "c": 4.949, "beta": 98.22}, "sites": [["Ag", "8f", 0.0685, 0.175, 0.5359], ["Ag", "8f", 0.1978, 0.2968, 0.2454], ["Ag", "8f", 0.1156, 0.3771, 0.7314], ["Te", "8f", 0.1576, 0.0975, 1.0682], ["Se", "4e", 0, 0.4056, 0.25]], "relaxed_in": "r²SCAN+rVV10", "starting_structure": "a calculated one from the Alexandria database"}}, "ground_state": {"method": "r²SCAN+rVV10", "program": "dft", "energy_above_hull_meV_per_atom": 67, "magnetic_order": "none"}, "notes_on_the_results": {"notes": ["By an estimate from runs of rigid layers, the crystal would gain 1.3 meV/Å² by sliding its layers to another stacking.", "The layer's gap comes out indirect, with its valence top at Γ and its conduction bottom at k = (0.5, −0.5), but by under 0.1 eV, too little for the method to settle.", "In HSE06, by the DFT code, at the same positions and without spin–orbit coupling, the layer's gap is 0.49 eV, indirect by 0.22 eV. The crystal's gap in HSE06 is zero.", "In the DFT code's r²SCAN+rVV10, the layer's gap is 0.13 eV with spin–orbit coupling and 0.17 eV without. The gaps alone don't show whether it has inverted the bands. The edges weren't searched for, so the gap with it may be narrower.", "The shortest contact between the crystal's layers is Ag–Se, which may be partly a chemical bond, unlike those in the van der Waals crystals of our tests.", "The remaining notes are on the crystal's structure and ground state.", "The crystal's relaxation moved far from the starting structure.", "Another structure of this formula, one from Alexandria in space group C2/m, lies 24 meV per atom below the crystal."]}, "run_times": {"this_property": ["r²SCAN+rVV10 single point, 89 runs (18 atoms): from 16 s (55 k-points, cell with vacuum) to 4.9 min (550 k-points) on 16 vCPUs, summing to 3.3 h.", "r²SCAN+rVV10 single point (18 atoms, 12 k-points, cell with vacuum): 99 s on 4 vCPUs (Intel Xeon).", "r²SCAN+rVV10 relaxation in a fixed cell, 5 runs (18 atoms, 55 k-points, cell with vacuum): from 36 s (4 steps) to 71 s (5 steps) on 16 vCPUs (Intel Xeon), summing to 4.7 min.", "r²SCAN+rVV10 single point with band energies, 5 runs (18 atoms, 21 k-points, cell with vacuum): from 33 s (bands at 21 k-points) to 74 s (bands at 88 k-points) on 16 vCPUs, summing to 4.3 min.", "HSE06 single point, 3 runs (18 atoms): from 32 s (6 k-points, cell with vacuum) to 48 s (45 k-points) on 32 vCPUs (Intel Xeon), summing to 2.0 min.", "HSE06 single point with band energies, 2 runs (18 atoms): 76 s (45 k-points, bands at 5 k-points) and 2.0 min (6 k-points, bands at 7 k-points, cell with vacuum) on 32 vCPUs (Intel Xeon).", "r²SCAN+rVV10+SOC single point with band energies (18 atoms, 12 k-points, bands at 12 k-points, cell with vacuum): 82 s on 16 vCPUs (Intel Xeon).", "Together these used 58 vCPU-hours."]}}